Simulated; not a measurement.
{"material": "amorphous Si₈₇B₁₃ oxynitride with 57% N", "family": "silicate glasses and oxynitrides", "design": {"base": "Si", "second": "B", "second_percent": 13, "third": null, "third_percent": 0, "fourth": null, "fourth_percent": 0, "nitrogen": 57}, "nominal_atomic_percent": {"B": 5.19, "N": 34.25, "O": 25.84, "Si": 34.72}, "method": "One cell of this glass, which learned potentials quenched from the melt and DFT then relaxed. One cell's values scatter about the glass's. Springs kept the hot anions from pairing. So fast a quench leaves more disorder than a real glass has, and the composition may really crystallise or unmix. VASP then calculated the cells in r²SCAN+rVV10 at one k-point, without spin. A cell counts as relaxed if no force is over 0.15 eV/Å. A learned potential proposes how the ions follow a strain or a field, and directions in which it slides are pinned. That can leave one cell's modulus a fifth too high. The moduli are Voigt's averages, an upper bound. Neighbours are counted within 1.32 times the cation's usual distance to its three nearest anions, and their means are over the cations. The mean bond length averages each kind of bond's median. The formation energy is from the elements' crystals and molecules, whose runs had their own cutoff and k-meshes, with no correction. The electrons' responses are plain r²SCAN's. The spectrum is of independent electrons on a finer mesh, with the empty bands raised by HSE06's shift. Tauc's line is fitted where α is 30,000 to 200,000 per cm, and no gap is given where it ends well below the cells' lowest transitions. The index is at 633 nm, from ε∞ in a finite field, with that spectrum's dispersion.", "check_against_measurements": {"summary": "Against measurements on dense films and bulk glasses of oxides and oxynitrides, this method's mean error, and its root-mean-square error in a change, were: density 1% low and 5% (45 cases); Young's modulus 18% low and 21% (29 cases); index 1% high and 3% (34 cases); dielectric constant κ 3% low and 37% (76 cases); Tauc gap 13% low and 23% (31 cases, and 1 with no value). Over amorphous materials of all sorts, they were 1% high and 2% for 50 bond lengths, and 1% high and 13% for 53 coordination numbers. No formation energy or thermal conductivity was compared.", "properties": {"density": {"bar": "met", "least_change_taken_as_resolved": "12%"}, "Young's modulus": {"bar": "missed, with an error in a change of 21% (23% among films), against a bar of 11% and 64% for predicting no change", "least_change_taken_as_resolved": "26%"}, "refractive index": {"bar": "missed, with an error in a change of 4.1% among films, against a bar of 3.5% and 19% for predicting no change", "least_change_taken_as_resolved": "7%"}, "dielectric constant κ": {"bar": "missed, with an error in a change of 37% (45% among films), against a bar of 15% and 90% for predicting no change", "least_change_taken_as_resolved": "57%"}, "Tauc gap": {"bar": "missed, with an error in a change of 23%, against a bar of 9% and 39% for predicting no change", "least_change_taken_as_resolved": "26%"}, "mean bond length": {"bar": "missed, with an error in a change of 2.7% among films, against a bar of 2% and 22% for predicting no change", "least_change_taken_as_resolved": "4%"}, "mean coordination number": {"bar": "missed, with an error in a change of 13% (15% among films), against a bar of 10% and 69% for predicting no change", "least_change_taken_as_resolved": "17%"}}}, "caution": "Some of these results are doubtful; see the notes after them.", "atoms_in_the_cell": {"B": 5, "N": 33, "O": 24, "Si": 33}, "density_g_per_cm3": 2.913, "youngs_modulus_gpa": 186.681, "mean_coordination": 3.868, "mean_bond_length_angstrom": 1.671, "formation_energy_ev_per_atom": -1.705, "static_dielectric_constant": 7.107, "refractive_index": 1.858, "tauc_gap_ev": 5.003, "bulk_modulus_gpa": 123.925, "shear_modulus_gpa": 74.736, "electronic_dielectric_constant": 3.375, "hse06_gap_between_levels_at_gamma_ev": 4.574, "failures": [], "structure_from_the_learned_potential": {"cubic_cell_side_angstrom": 10.147, "positions_angstrom": {"B": [[6.857, 9.608, 6.794], [0.865, 1.535, 1.939], [5.882, 4.104, 5.087], [3.921, 2.739, 9.011], [2.504, 4.917, 2.152]], "N": [[5.689, 9.117, 7.555], [8.004, 7.191, 8.419], [5.182, 6.656, 8.997], [7.261, 5.005, 0.045], [3.406, 9.895, 1.792], [4.988, 1.802, 8.244], [3.948, 2.237, 0.421], [3.669, 5.383, 1.317], [2.522, 5.934, 8.627], [6.112, 3.611, 2.009], [7.639, 3.488, 7.9], [1.179, 5.361, 1.668], [5.362, 1.28, 2.746], [2.293, 7.763, 0.372], [7.53, 7.725, 0.626], [9.947, 9.644, 6.827], [6.267, 9.156, 2.887], [3.95, 7.363, 6.314], [1.7, 7.984, 7.54], [2.374, 2.543, 8.445], [9.828, 3.628, 10.034], [9.273, 6.828, 5.722], [2.568, 4.127, 3.452], [8.795, 9.858, 9.335], [2.006, 5.649, 5.736], [6.059, 2.823, 5.787], [9.935, 1.982, 7.999], [7.381, 0.788, 7.192], [6.273, 6.257, 2.467], [0.032, 7.254, 10.005], [7.534, 8.654, 5.928], [0.406, 2.784, 2.468], [1.293, 1.351, 0.528]], "O": [[4.188, 9.503, 4.439], [9.652, 9.449, 4.275], [10.016, 4.627, 7.032], [4.406, 4.072, 9.008], [8.882, 2.743, 5.639], [2.406, 0.522, 6.641], [7.73, 1.43, 3.959], [6.138, 0.04, 10.043], [8.676, 4.754, 2.16], [1.255, 2.422, 5.295], [4.789, 7.787, 1.215], [1.887, 8.728, 4.904], [3.368, 3.226, 6.071], [8.082, 0.447, 1.676], [7.544, 2.18, 10.092], [0.891, 7.969, 2.608], [3.737, 7.089, 3.514], [3.681, 9.835, 9.495], [4.788, 4.908, 4.899], [8.338, 7.618, 3.324], [1.158, 0.534, 2.856], [7.077, 4.285, 4.376], [0.053, 4.601, 4.353], [6.41, 6.447, 6.611]], "Si": [[9.064, 0.478, 7.758], [9.149, 3.255, 7.132], [1.007, 7.049, 1.285], [0.23, 5.498, 5.681], [3.219, 4.487, 5.032], [1.358, 9.398, 6.633], [7.104, 7.765, 2.29], [2.585, 6.593, 7.027], [8.724, 8.229, 4.783], [10.04, 4.177, 1.513], [7.501, 2.744, 4.842], [8.068, 3.638, 9.557], [5.302, 7.406, 7.38], [6.966, 0.592, 2.842], [7.898, 7.138, 6.753], [5.188, 0.172, 8.713], [1.512, 7.31, 9.078], [7.67, 0.582, 0.12], [4.697, 9.898, 2.942], [2.264, 2.174, 6.675], [6.882, 6.548, 9.59], [7.078, 4.885, 1.79], [5.095, 2.5, 1.626], [0.9, 9.265, 3.555], [0.837, 2.441, 9.304], [3.611, 8.673, 0.64], [3.544, 8.075, 4.809], [8.761, 8.147, 9.637], [2.954, 0.912, 0.585], [1.034, 3.356, 3.965], [3.917, 5.494, 9.566], [6.414, 2.286, 7.361], [4.625, 6.482, 2.226]]}}, "structure_relaxed_by_dft": {"cubic_cell_side_angstrom": 10.136, "positions_angstrom": {"B": [[6.843, 9.596, 6.773], [0.86, 1.531, 1.943], [5.882, 4.122, 5.079], [3.918, 2.731, 8.995], [2.502, 4.907, 2.146]], "N": [[5.676, 9.104, 7.536], [7.987, 7.185, 8.414], [5.175, 6.646, 8.995], [7.235, 4.993, 0.063], [3.406, 9.883, 1.786], [4.977, 1.796, 8.229], [3.944, 2.238, 0.428], [3.663, 5.381, 1.306], [2.518, 5.926, 8.613], [6.08, 3.628, 2.058], [7.627, 3.483, 7.9], [1.18, 5.355, 1.659], [5.362, 1.265, 2.723], [2.294, 7.76, 0.358], [7.52, 7.715, 0.631], [9.925, 9.644, 6.775], [6.274, 9.143, 2.914], [3.943, 7.347, 6.309], [1.679, 7.968, 7.52], [2.368, 2.534, 8.435], [9.809, 3.622, 10.024], [9.269, 6.825, 5.722], [2.566, 4.108, 3.442], [8.793, 9.85, 9.317], [2.005, 5.641, 5.714], [6.058, 2.831, 5.766], [9.93, 1.979, 7.983], [7.372, 0.786, 7.176], [6.262, 6.26, 2.476], [0.032, 7.253, 9.996], [7.527, 8.637, 5.921], [0.389, 2.775, 2.469], [1.284, 1.35, 0.53]], "O": [[4.184, 9.485, 4.435], [9.636, 9.448, 4.246], [10.009, 4.634, 7.034], [4.403, 4.065, 8.986], [8.88, 2.745, 5.642], [2.417, 0.512, 6.637], [7.738, 1.467, 3.928], [6.132, 0.038, 10.023], [8.664, 4.753, 2.161], [1.26, 2.415, 5.301], [4.79, 7.79, 1.235], [1.878, 8.713, 4.903], [3.374, 3.225, 6.065], [8.081, 0.42, 1.675], [7.529, 2.175, 10.101], [0.909, 7.96, 2.608], [3.71, 7.076, 3.508], [3.675, 9.818, 9.475], [4.784, 4.92, 4.891], [8.345, 7.601, 3.317], [1.191, 0.544, 2.872], [7.095, 4.32, 4.383], [0.045, 4.593, 4.348], [6.401, 6.423, 6.611]], "Si": [[9.059, 0.478, 7.735], [9.142, 3.261, 7.134], [1.013, 7.042, 1.282], [0.231, 5.493, 5.673], [3.219, 4.476, 5.014], [1.354, 9.393, 6.626], [7.099, 7.759, 2.297], [2.577, 6.575, 7.012], [8.72, 8.223, 4.777], [10.029, 4.176, 1.513], [7.508, 2.768, 4.831], [8.047, 3.634, 9.559], [5.292, 7.39, 7.379], [6.965, 0.59, 2.844], [7.886, 7.121, 6.746], [5.182, 0.166, 8.695], [1.507, 7.295, 9.062], [7.665, 0.575, 0.121], [4.697, 9.878, 2.936], [2.271, 2.17, 6.673], [6.869, 6.536, 9.59], [7.064, 4.884, 1.819], [5.077, 2.515, 1.645], [0.905, 9.261, 3.55], [0.833, 2.44, 9.296], [3.611, 8.663, 0.641], [3.536, 8.059, 4.809], [8.75, 8.138, 9.632], [2.948, 0.913, 0.585], [1.022, 3.342, 3.964], [3.911, 5.485, 9.555], [6.404, 2.284, 7.345], [4.617, 6.47, 2.229]]}}, "notes_on_the_results": {"known_limit": "Over the 6 cells of amorphous Si₈₇B₁₃ oxynitride with 57% N, 3 of the 31 B atoms have only two neighbours. The learned potential's fast quench often leaves such atoms, so boron's coordination here, and the properties that depend on it, needn't be a real glass's."}, "run_times": ["melt and quench on the learned potential PET-MAD-S 1.6 (with VASP's single points, to correct its pressure), 6 runs (95 to 103 atoms): 4,357 to 8,003 s each on 4 vCPUs (AMD EPYC).", "r²SCAN+rVV10 relaxation in VASP, 6 runs (95 to 103 atoms): 191 to 452 s each on 16 vCPUs (AMD EPYC, Intel Xeon).", "r²SCAN response to a field in VASP, 4 runs (95 to 103 atoms): 375 to 876 s each on 16 vCPUs (AMD EPYC, Intel Xeon).", "r²SCAN+rVV10 force constants in VASP, 4 runs (95 to 103 atoms): 393 to 532 s each on 16 vCPUs (AMD EPYC, Intel Xeon).", "r²SCAN+rVV10 elastic constants in VASP, 6 runs (95 to 103 atoms): 580 to 1,029 s each on 16 vCPUs (AMD EPYC, Intel Xeon).", "HSE06 levels in VASP, 4 runs (95 to 103 atoms): 75 to 126 s each on 16 vCPUs (AMD EPYC, Intel Xeon).", "r²SCAN optical spectrum in VASP, 4 runs (95 to 103 atoms): 299 to 570 s each on 16 vCPUs (AMD EPYC, Intel Xeon).", "r²SCAN response to a field in VASP (again, by damped steps, as the Born charges had missed their sum rule) (103 atoms): 1,255 s on 16 vCPUs (Intel Xeon)."]}